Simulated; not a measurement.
{"formula": "Cu7Al", "space_group": "Fm-3m", "property": "pair of antisites", "of": {"defect": "Al and Cu on each other's sites", "charge": 0}, "method": {"name": "r²SCAN supercell, relaxed in a fixed cell", "program": "dft", "known_error": "It wasn't checked against measurement; in our tests larger cells changed it by up to 0.52 eV, and may change it by more where the two atoms aren't neighbours or leave their sites."}, "notes": ["Two nearby atoms of unlike elements, from among Al and Cu, were exchanged in a supercell of 64 atoms that repeats every 10.2 Å, and all atoms were relaxed in the fixed cell.", "An element's sites are numbered in the order in which the structure lists them."], "structure": {"cell": {"a": 7.222}, "sites": [["Cu", "4a", 0, 0, 0], ["Cu", "24d", 0, 0.25, 0.25], ["Al", "4b", 0.5, 0.5, 0.5]], "relaxed_in": "r²SCAN", "starting_structure": "a calculated one from the Alexandria database"}, "values": {"energy_to_exchange_two_nearby_atoms_eV": 0.01}, "ground_state": {"method": "r²SCAN", "program": "dft", "energy_above_hull_meV_per_atom": 9, "magnetic_order": "none"}, "notes_on_the_results": {"notes": ["The cheapest pair is Al–Cu1 (3.61 Å), whose exchange takes 0.01 eV.", "The mean distance to the atoms that were nearest to each site goes from 2.55 to 2.54 Å with Cu on Al's site (12 Cu) and from 2.55 to 2.57 Å with Al on Cu1's site (12 Cu).", "The final run's finer k-points lowered the swap's energy by 0.12 eV, which is included. A learned potential (PET-OMat) gave DFT its first guesses, and found no other low minimum by pushing the atoms around this pair, leaving aside any in which it goes back. Also relaxed: Al–Cu2 (2.55 Å), 0.15 eV higher."]}, "run_times": {"this_property": ["The learned potential PET-OMat, relaxations of a supercell with an antisite pair (64 atoms, 2 defect positions): 36 s on 16 vCPUs (AMD EPYC).", "r²SCAN relaxation in a fixed cell, 2 runs (64 atoms, 3×3×3 k-mesh, 4 steps): 66 s to 2.4 min each on 16 vCPUs.", "r²SCAN relaxation in a fixed cell (64 atoms, 3×3×3 k-mesh, 4 steps): 3.4 min on 4 vCPUs (Intel Xeon Platinum 8488C).", "r²SCAN single point, 7 runs: from 4 s (8 atoms, 6×6×6 k-mesh) to 11 min (64 atoms, 6×6×6 k-mesh) on 4 vCPUs, summing to 26 min.", "r²SCAN single point (64 atoms, 6×6×6 k-mesh): 4.2 min on 16 vCPUs (AMD EPYC).", "Together these used 4.2 vCPU-hours.", "Its runs, timed or not, include those on the perfect crystal."]}}